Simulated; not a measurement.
{"formula": "MgCd2Se2S", "space_group": "Cmc2_1", "property": "point defect", "of": {"defect": "Al on Mg's site"}, "method": {"name": "r²SCAN+rVV10 supercell at one k-point, searched from several starting structures in PBEsol, corrected for its size, and set against HSE06's band edges", "program": "VASP 6.6.1, with our DFT code for the band edges and the permittivity, and pydefect 0.10.1 for the correction"}, "notes": ["Charges from +1 to −1 were calculated, in a supercell of 48 atoms whose images lie 10.0 Å apart. There, at one mean-value k-point, away from Γ, VASP relaxed nine defect structures with PBEsol, and then, with r²SCAN+rVV10, the best at each charge that the defect held. A relaxation stops, often at its first step in the second functional, once it is predicted to gain under 4 meV more in the first or 8 meV in the second, and that gain is counted. One that runs out of steps may have up to 50 meV left. The size correction (after Kumagai and Oba) uses a static permittivity of 8.1 to 8.7 by axis.", "The remaining notes are on the crystal's structure and ground state.", "The gap in r²SCAN+rVV10 is typically 20 to 30% too narrow, by our tests."], "caution": "Some of these results are doubtful; see the notes after them.", "structure": {"cell": {"a": 12.679, "b": 7.286, "c": 6.844}, "sites": [["Mg", "4a", 0, 0.153, 0], ["Cd", "8b", 0.1608, 0.3266, 0.4818], ["Se", "8b", 0.1607, 0.327, 0.869], ["S", "4a", 0, 0.1538, 0.3571]], "relaxed_in": "r²SCAN+rVV10", "starting_structure": "a calculated one from the Alexandria database"}, "values": {"host_band_gap_eV": 2.46, "stable_charges": [1, 0], "transition_levels": [{"charges": "+1/0", "above_valence_band_eV": 2.43, "below_conduction_band_eV": 0.04, "kind": "shallow donor"}], "formation_energy_with_fermi_level_at_valence_band_top_eV": {"+1": -1.92, "0": 0.51}, "formation_energy_with_fermi_level_in_mid_gap_eV": -0.69, "growth_for_these_energies": {"favours_the_defect": "most", "chemical_potentials_from_elements_at_0_K_eV": {"Al": -0.44, "Mg": -1.52}, "in_equilibrium_with": ["the phases into which the crystal would decompose, in its place", "elemental Cd", "solid CdSe from the Materials Project", "solid MgS from the Materials Project", "solid CdAl₂Se₄ from the Materials Project", "solid MgAl₂S₄ from the Materials Project"]}}, "ground_state": {"method": "r²SCAN+rVV10", "program": "our DFT code", "energy_above_hull_meV_per_atom": 42, "magnetic_order": "none"}, "notes_on_the_results": {"notes": ["Aligned by the mean electrostatic potential, HSE06's valence-band top lies 0.32 eV below r²SCAN+rVV10's, and its conduction-band bottom 0.19 eV above r²SCAN+rVV10's, whose gap is 1.95 eV with the supercell's settings. Unless it is said below, a deep level stays put while those edges move, so its depth changes by that edge's shift.", "The level (+1/0) is shallow: no deeper state of its electron was found by a search that began in PBEsol, and a hydrogen-like model with a calculated band mass of 0.18 free-electron masses binds it by roughly 0.036 eV.", "At a charge of +1, it has 2 S at 2.28 Å and 2 Se at 2.41 Å, where Mg had 2 S at 2.44 Å and 2 Se at 2.56 Å.", "These energies put the crystal 42 meV per atom above its competing phases of other formulas, so it is taken as level with them, which narrows the chemical potentials' range or fixes them.", "At a charge of −1 the extra electrons spread widely from each of the search's usual starting structures that settled in PBEsol, whose conduction band lies too low. So three distorted starting structures were relaxed again at a k-point where that band lies 1.02 eV higher. The lowest structure that kept those electrons localised was relaxed in r²SCAN+rVV10 at the usual k-point, and kept them there too.", "With the Fermi level at the valence-band top, the formation energy is 4.43 eV at a charge of −1. By these runs that charge is never stable, and in a larger cell the defect may not keep it.", "With the Fermi level less than 1.92 eV above the valence-band top its energy is below zero, so it would form until it had pushed the Fermi level back.", "Only the nearest neighbours are listed, so longer bonds may be left out. HSE06 often makes so wide a gap too narrow, by a few tenths of an eV or, in the widest, by over 2 eV, so levels may lie further from one edge or both than is given, and one just inside the true gap may be missed. The edges' error also passes into the formation energies of charged states, and of those with a shallow or localised carrier."], "on_the_method": {"known_error": "Twenty donors' levels were 0.15 eV from measured ones on average, but the seven deeper than 0.1 eV were 0.4 off and the worst 1.4; formation energies were 0.5 eV off for Schottky and Frenkel pairs, nearly all in halides, and a like calculation of neutral oxygen vacancies was 0.8 eV off."}}, "run_times": {"this_property": ["Our DFT code, r²SCAN single point, 2 runs (12 atoms): 14 s (36 k-points) and 30 s (120 k-points) on 4 vCPUs (AMD EPYC).", "Our DFT code, r²SCAN single point with band energies, 2 runs (12 atoms, 36 k-points): 13 s (bands at 4 k-points) and 38 s (bands at 55 k-points) on 4 vCPUs (AMD EPYC).", "Our DFT code, HSE06 single point with band energies (12 atoms, 36 k-points, bands at 1 k-point): 86 s on 16 vCPUs (AMD EPYC).", "Our DFT code, r²SCAN single point with band energies (12 atoms, 64 k-points, bands at 4 k-points): 12 s on 4 vCPUs (AMD EPYC 9R45).", "Our DFT code, r²SCAN DFPT Γ-point phonons, permittivity and Born charges with their ground state (12 atoms, 60 k-points, 5×5×5 k-mesh for the density and further k-points of its own for the field's response): 7.2 min on 4 vCPUs (Intel Xeon 6975P-C).", "pydefect, finite-size charge corrections, 9 runs: 2 to 3 s each on 4 vCPUs (AMD EPYC), summing to 22 s.", "Its runs, timed or not, include those on the perfect crystal, and any on an element, but not those behind its hull of competing phases."]}}